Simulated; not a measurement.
{"formula": "CsHF3", "space_group": "P2_1/c", "property": "Bader charges", "method": {"name": "r²SCAN, with Bader's analysis of the density", "program": "our DFT code", "known_error": "In our tests on over 100 crystals, our DFT code's and VASP's mean charges of an element differed by 0.01 e in the median, and by about 0.3 e at most, in perchlorates, where our DFT code's match a calculation with all the electrons."}, "notes": ["Sites are numbered by element in the order of the structure's list, and are given only where an element's atoms differ by 0.05 e or more.", "A Bader charge is not an oxidation state: in a salt it's usually smaller, and in an alloy it also counts how the atoms share the space.", "Our own script averages the atoms' charges, and gives any maximum of the density on a bond between two like atoms of a non-metal or metalloid to those atoms.", "The remaining notes are on the crystal's structure and ground state.", "The gap of a halide in r²SCAN is typically 25 to 35% too narrow, by our tests."], "structure": {"cell": {"a": 5.436, "b": 7.286, "c": 10.335, "beta": 111.4}, "sites": [["Cs", "4e", 0.2214, 0.2296, 0.1418], ["H", "4e", 0.195, 0.7218, 0.1483], ["F", "4e", 0.0955, 0.6254, 0.1884], ["F", "4e", 0.3084, 0.6679, 0.5994], ["F", "4e", 0.4509, 0.5855, 0.0243]], "relaxed_in": "r²SCAN", "starting_structure": "a calculated one from the Alexandria database"}, "values": {"mean_charges_e": {"Cs": 0.95, "H": 0.73, "F": -0.56}, "charges_of_unlike_sites_e": {"F1": -0.82, "F2": -0.74, "F3": -0.11}, "mean_basin_volumes_Å3": {"Cs": 36.7, "H": 0.9, "F": 17.0}}, "ground_state": {"method": "r²SCAN", "program": "our DFT code", "energy_above_hull_meV_per_atom": 20, "magnetic_order": "none"}, "notes_on_the_results": {"notes": ["The basins leave out 7% of the cell, where the density is under 0.001 electrons per bohr³."]}, "run_times": {"this_property": ["Our DFT code, r²SCAN single point with Bader charges (20 atoms, 108 k-points): 15 s on 16 vCPUs (Intel Xeon)."]}}